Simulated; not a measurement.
{"formula": "CaNiMoO(PO4)2", "space_group": "Pnma", "property": "band gap and magnetic moments under pressure", "method": {"name": "r²SCAN+U (U = 2.4 eV on Ni and 2.7 eV on Mo), from cells of slightly less and more volume with the shape and atoms relaxed, at 0 K", "program": "dft", "known_error": "In our tests of r²SCAN on nine mostly stiff crystals without moments, the gap's dE/d ln V was on average 1.0 eV from the measured one and its dE/dP 7 meV per GPa, though a soft crystal's error per GPa can be many times that, and those tests say nothing of a magnet's slopes."}, "notes": ["The remaining notes are on the crystal's structure and ground state.", "The gap in r²SCAN+U may be too narrow, but a U on Mo or W can also open a gap in a crystal that is really a metal.", "r²SCAN+U can choose the wrong magnetic order, or give one to a crystal that really has none."], "caution": "Some of these results are doubtful; see the notes after them.", "values": {"gap_slope_with_pressure_meV_per_GPa": -11.8, "gap_slope_with_log_volume_eV": 0.86, "least_direct_gap_slope_with_log_volume_eV": 0.88, "log_moment_slope_with_log_volume": 0.1, "hydrostatic_bulk_modulus_GPa": 72.5}, "structure": {"cell": {"a": 14.204, "b": 6.56, "c": 7.449}, "sites": [["Ca", "4c", 0.2129, 0.25, 0.1027], ["Ni", "4a", 0, 0, 0], ["Mo", "4c", 0.1187, 0.25, 0.6479], ["P", "4c", 0.3143, 0.25, 0.6222], ["P", "4c", 0.4314, 0.25, 0.1529], ["O", "4c", 0.0087, 0.25, 0.4894], ["O", "4c", 0.0636, 0.25, 0.8713], ["O", "4c", 0.2388, 0.25, 0.469], ["O", "4c", 0.2485, 0.25, 0.7906], ["O", "4c", 0.4782, 0.25, 0.3365], ["O", "8d", 0.1277, 0.5545, 0.1205], ["O", "8d", 0.1351, 0.5672, 0.6305]], "relaxed_in": "r²SCAN+U (U = 2.4 eV on Ni and 2.7 eV on Mo)", "starting_structure": "a calculated one from the Materials Project"}, "ground_state": {"method": "r²SCAN+U", "program": "dft", "energy_above_hull_meV_per_atom": 9, "band_gap_eV": 1.78, "magnetic_order": "ferrimagnetic"}, "notes_on_the_results": {"notes": ["With 2% less and more volume (steps of 0.02 in ln V), and the shape and atoms relaxed, in the same magnetic order, the pressure changes by +1.50 and −1.40 GPa, which is a bulk modulus of 72.5 GPa. Each 1% of volume changes a by 0.13%, b by 0.15% and c by 0.72%.", "The r²SCAN+U gap changes by −19 meV when squeezed and by +16 meV when stretched, so dE/d ln V is 0.86 eV and dE/dP is −11.8 meV per GPa.", "The least direct gap changes by −19 meV when squeezed and by +17 meV when stretched, so its dE/d ln V is 0.88 eV and its dE/dP is −12.2 meV per GPa.", "The integral of the spin density's size, which is 0.29 μB per atom, changes by −0.20% when squeezed and by +0.21% when stretched, so d ln m/d ln V is 0.10.", "A slope of under 1 eV in the volume is within the method's error, so even its sign is unsure."]}, "run_times": {"this_property": ["r²SCAN+U relaxation in a fixed cell, 8 runs (56 atoms, 60 k-points, spin-polarised): from 67 s (4 steps) to 10 min (6 steps) on 16 vCPUs, summing to 35 min.", "r²SCAN+U single point with band energies, 3 runs (56 atoms, 60 k-points, bands at 25 k-points, spin-polarised): 82 s to 3.8 min each on 16 vCPUs (Intel Xeon), summing to 6.7 min.", "Together these used 11 vCPU-hours."]}}